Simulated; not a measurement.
{"step": "Al(CH3CH(CH2)CH3)Br* → Al(CH3CH(CH2)CH3)* + Br*", "abbreviations": {"CH3CH(CH2)CH3": "isobutyl, C4H9"}, "face": "Al₃Ti(110)", "about": "Part of a network of reactions for the thermal atomic layer deposition of Al3Ti on itself. The slab was cut from the crystal at rev-vdW-DF2's lattice (a = 3.833, c = 8.610 Å), and is 8.1 Å thick, with its lowest 57% of atoms held and Al outermost. In rev-vdW-DF2 it had the lowest surface energy of 23 endings of 9 low-index faces that aren't polar, each in its smallest cell, at chemical potentials midway between those of the film's equilibria with its two neighbouring solids. In rev-vdW-DF2's tests of this slab with Cl, CO and an adatom, a finer k-mesh than the energies' moved an energy of adsorption by up to 0.03 eV (1.9%), a wider cell (where the site was the same) by 0.007 eV (0.5%), and more held layers by 0.07 eV (4.5%), where the percentages are of those energies' mean size.", "method": "Plane-wave PAW DFT in our DFT code. rev-vdW-DF2 made the structures and vibrations, from starts that learned potentials proposed, and r²SCAN+rVV10, optB88-vdW and RPBE are single points on those structures. optB88-vdW is close kin to rev-vdW-DF2, so their agreement shows little, and RPBE has no dispersion, so it binds large fragments too weakly. A star marks what is adsorbed. Each fragment is alone in its cell on a clean face, where a film that grows is crowded and rough. Energies are electronic, with no zero-point energy unless they say so. The slab is Al66Ti18, with its lowest 48 atoms held, in a cell of 1.40 nm² by 27.5 Å, with a dipole correction. Its k-mesh is 2×2 shifted for structures and 3×3 shifted for energies, which are extrapolated from a Gaussian smearing of 0.2 eV. Each energy had a search for lower electronic states. rev-vdW-DF2's also tested for a magnet, and the other methods have spin only where it found one. Wavenumbers are with the slab held still, so by the reduced mass the stretch of a bond to one of its atoms is too low, by up to about half where that atom is much the lighter. Reactants and products are each at their lowest found, and apart, from runs that aren't among those timed here. Atoms count as bonded within 1.22 times the sum of their covalent radii plus 0.1 Å, and hollows of different stacking aren't told apart.", "search": "The learned potential PET-MAD began 18 scans and 40 guesses with the bonds half made, and refined the lowest, which it also tried at 24 other places. Another learned potential climbed from 32 copies of the lowest tops. DFT tried 4 of the lowest paths, and a lower one may exist. Moves between sites and conformers are taken to be faster than the step. One calculator jumped between all these structures, which is the likely cause of any warning on its trajectory's energy.", "known_errors": ["Against 15 barriers of small molecules on Ru, Rh, Ir and NiAl, derived from measurements (three are those of functionals that match molecular beams, one of them RPBE), the mean absolute error was 0.41 eV (46% of the mean size) in rev-vdW-DF2, 0.50 (55%) in r²SCAN+rVV10, 0.35 (39%) in optB88-vdW and 0.16 (18%) in RPBE. On average rev-vdW-DF2 put the 7 from the gas 0.56 eV (77%) too low, the 5 splittings on the surface 0.29 eV (31%) too low and the 3 recombinations 0.28 eV (22%) too high. In rev-vdW-DF2, 29 differences between them of over 0.2 eV (0.87 on average) were 58% off, and 86% had the right sign. So rev-vdW-DF2 missed our pass mark (0.2 eV and 25%, with differences under 50% off and 85% right in sign). RPBE met it. Trends between faces are barely tested. No measured case had a halogen, a precursor or a large ligand, or was on Mo or a silicide.", "In all 26 whole reactions that were checked against tabulated enthalpies (of metal halides, carbonyls and RuO₄), all four methods put the way from the gaseous precursor to the film too far uphill, by a mean 1.6 to 1.9 eV a molecule (47% to 57% of the mean size). Their spread doesn't show this error, and how it's shared among the steps is unknown.", "A random 162 steps were searched again on PET-MAD alone, about three times as hard and from another seed. In rev-vdW-DF2 its top was over 0.1 eV lower (about 14% of a typical barrier) in 24, and that much higher in 11. Only 10 of the lower ones were converged saddles that lead to the products, and those were at most 0.5 eV lower.", "As a test of the program alone, VASP made r²SCAN+rVV10 single points on the same structures for 1099 steps of smaller fragments without spin. Its barriers differed from our DFT code's by a mean 0.004 eV (0.6% of their mean size), and by at most 0.03."], "outcome": "The top is a saddle that was converged on DFT's forces, with a negative curvature along its mode. DFT relaxations from its two sides gave the structures before and after it. Those could stop at 0.05 eV/Å, so either may be a shelf and no true minimum.", "top_above_the_reactants_eV": {"rev-vdW-DF2": 0.15, "r²SCAN+rVV10": 0.17, "optB88-vdW": 0.14, "RPBE": 0.19, "range": "0.05 eV, 31% of their mean size (0.03 eV without RPBE)"}, "reaction_energy_eV": {"rev-vdW-DF2": 0.2, "r²SCAN+rVV10": 0.19, "optB88-vdW": 0.21, "RPBE": 0.12, "range": "0.09 eV, 50% of their mean size (0.02 eV without RPBE)", "signs": "agree"}, "rates": {"about": "By transition-state theory, at kT/h over the highest in free energy of the top and the two sides, with no tunnelling, diffusion or count of equivalent paths. Where two fragments meet, a constant is per site, and is to be multiplied by both coverages. The adsorbate's atoms vibrate harmonically on a rigid slab, with imaginary modes and those under 50 cm⁻¹ raised to that, which understates the entropy of what is loosely bound.", "°C": [200, 300, 400], "forward": {"rev-vdW-DF2_zero_point_change_to_the_top_eV": 0.0, "rev-vdW-DF2_prefactor_over_the_top_at_300_°C_per_s": "1.8e+12", "log10_rate_constant_per_s": {"rev-vdW-DF2": [10.6, 10.9, 11.1], "r²SCAN+rVV10": [10.4, 10.8, 11.0], "optB88-vdW": [10.7, 11.0, 11.2], "RPBE": [10.2, 10.6, 10.9], "range": [0.5, 0.4, 0.3], "range_without_RPBE": [0.3, 0.2, 0.2]}}, "backward": {"rev-vdW-DF2_zero_point_change_to_the_top_eV": 0.0, "rev-vdW-DF2_prefactor_over_the_top_at_300_°C_per_s": "1.4e+12", "log10_rate_constant_per_s": {"rev-vdW-DF2": [12.7, 12.6, 12.6], "r²SCAN+rVV10": [12.4, 12.4, 12.3], "optB88-vdW": [12.9, 12.8, 12.7], "RPBE": [11.5, 11.6, 11.7], "range": [1.4, 1.2, 1.0], "range_without_RPBE": [0.5, 0.4, 0.4]}}}, "in_rev-vdW-DF2": {"apart": {"Al(CH3CH(CH2)CH3)Br*": "Al to 4 Al and 1 Ti; Br to 1 Al", "Al(CH3CH(CH2)CH3)*": "Al to 4 Al and 1 Ti", "Br*": "Br to 2 Al"}, "along_the_path": {"before": {"eV_against_the_top_on_the_structures_mesh": -0.08, "parting_Al1–Br2_Å": 2.64, "bonded": "Al to 4 Al and 1 Ti; Br to 1 Al"}, "top": {"eV_against_the_top_on_the_structures_mesh": 0.0, "parting_Al1–Br2_Å": 3.27, "bonded": "Al to 4 Al and 1 Ti; Br to 1 Al"}, "after": {"eV_against_the_top_on_the_structures_mesh": -0.04, "parting_Al1–Br2_Å": 3.68, "bonded": "Al to 4 Al and 1 Ti; Br to 2 Al"}}, "at_the_top": {"bonds_to_the_slab_Å": {"Al1–Ti(s)": [2.6], "Al1–Al(s)": [2.88, 2.88, 2.96, 2.98], "Br2–Al(s)": [2.47]}, "own_bonds_Å": {"Al1–C3": 1.99, "C3–C6": 1.54, "C6–C8": 1.53, "C6–C12": 1.53}, "bader_charge_e": -0.76, "bader_charges_e": {"Al1": 0.72, "Br2": -0.77, "C3": -0.68, "C6": 0.09, "C8": 0.02, "C12": 0.01}, "work_function_eV": {"clean": 4.3, "with_it": 4.29}, "d_band_centre_of_the_bonded_atoms_when_clean_eV": 1.23, "largest_move_of_a_slab_atom_Å": 0.1, "wavenumbers_cm-1": "33i 30 38 49 65 84 104 134 155 172 214 242 271 343 363 479 574 644 787 894 939 945 996 1002 1147 1159 1180 1282 1312 1344 1361 1384 1418 1432 1434 1447 2872 2885 2899 2902 2956 2965 2971 2997 3008", "structure_Å": "Al1 0.00 0.00 1.33; Br2 2.38 -1.98 2.39; C3 -0.37 0.38 3.25; H4 0.57 0.19 3.79; H5 -0.54 1.47 3.31; C6 -1.54 -0.36 3.94; H7 -1.55 -0.04 5.00; C8 -1.34 -1.88 3.92; H9 -1.36 -2.27 2.88; H10 -0.37 -2.17 4.35; H11 -2.14 -2.39 4.48; C12 -2.88 0.02 3.32; H13 -2.92 -0.28 2.26; H14 -3.72 -0.47 3.83; H15 -3.05 1.11 3.36; Ti(s) 0.15 -0.03 -1.27; Al(s) -1.23 -2.22 -0.03; Al(s) 1.55 2.14 -0.01; Al(s) 1.54 -2.21 0.07; Al(s) -1.24 2.19 -0.05"}}, "notes": ["In rev-vdW-DF2, optB88-vdW the top lies below the reactants or the products, so the barrier is only the rise to the higher of those."], "run_times": ["a search for a fragment's poses with the learned potential PET-MAD (99 atoms): 866 s on 16 vCPUs (AMD EPYC).", "a search for a step's saddles with the learned potential PET-MAD (99 atoms): 688 s on 16 vCPUs (AMD EPYC).", "rev-vdW-DF2 search for a saddle and its ends in our DFT code, with the learned potential PET-MAD choosing the steps, 2 runs (99 atoms): 217 to 904 s each on 16 vCPUs (AMD EPYC).", "rev-vdW-DF2 relaxation of a slab in our DFT code (84 atoms): 22 s on 16 vCPUs (AMD EPYC).", "rev-vdW-DF2 single point on a slab in our DFT code, with a search for lower electronic states, 3 runs (84 to 99 atoms): 15 to 244 s each on 16 vCPUs (AMD EPYC).", "r²SCAN+rVV10 single point on a slab in our DFT code, with a search for lower electronic states, 2 runs (84 to 99 atoms): 85 to 139 s each on 16 vCPUs (AMD EPYC).", "optB88-vdW single point on a slab in our DFT code, with a search for lower electronic states, 2 runs (84 to 99 atoms): 29 to 84 s each on 16 vCPUs (AMD EPYC, Intel Xeon).", "RPBE single point on a slab in our DFT code, with a search for lower electronic states, 2 runs (84 to 99 atoms): 21 to 39 s each on 16 vCPUs (AMD EPYC).", "searches for saddles and their ends with a learned potential, and not DFT (99 atoms): 27 s on one shared H100.", "rev-vdW-DF2 force constants of an adsorbate by finite differences in our DFT code, 3 runs (99 atoms): 349 to 404 s each on 16 vCPUs (AMD EPYC)."]}